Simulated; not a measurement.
{"formula": "BiRhIrO6", "space_group": "P4_2nm", "property": "a calculation that gave no result", "of": {"calculation": "magnetocrystalline anisotropy", "settings": {"functional": "r2SCAN", "self-consistent": false}}, "method": {"name": "magnetocrystalline anisotropy, for the crystal as relaxed in r²SCAN", "program": "dft"}, "notes": ["The remaining notes are on the crystal's structure and ground state.", "Without a U, r²SCAN can turn an insulating oxide or halide with moments into a metal.", "The magnetic orders were compared without spin–orbit coupling, which is strong on Ir, and can change which is lowest.", "r²SCAN can give a metal moments that are too large, or that the real one lacks, and can choose the wrong order."], "caution": "The crystal's structure or ground state is in some doubt; see the notes after the results.", "structure": {"cell": {"a": 4.695, "c": 9.712}, "sites": [["Bi", "2a", 0, 0, 0], ["Rh", "2a", 0, 0, 0.333], ["Ir", "2a", 0, 0, 0.6679], ["O", "4c", 0.1752, 0.1752, 0.5014], ["O", "4c", 0.1974, 0.1974, 0.8227], ["O", "4c", 0.2058, 0.2058, 0.1775]], "relaxed_in": "r²SCAN", "starting_structure": "a calculated one from the Alexandria database"}, "ground_state": {"method": "r²SCAN", "program": "dft", "energy_above_hull_meV_per_atom": 91, "magnetic_order": "antiferromagnetic", "kind_of_order_is_decided_in_this_method": false}, "notes_on_the_results": {"notes": ["The anisotropy is not settled, since the spins' response to spin–orbit coupling could not be solved.", "The remaining notes are on the crystal's structure and ground state.", "The magnetic order is undecided, since the lowest states are too close to rank with confidence."]}, "run_times": {"this_calculation": ["r²SCAN single point with force-theorem magnetic anisotropy, stopped by an error (18 atoms, 216 k-points, spin-polarised): 2.0 min on 16 vCPUs (Intel Xeon)."]}}